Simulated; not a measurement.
{"formula": "CuAl2AsSe2", "space_group": "I-4m2", "property": "Seebeck coefficient against doping and temperature", "of": {"carriers": "holes"}, "method": {"name": "Boltzmann equation at a constant relaxation time, on r²SCAN's bands with spin–orbit coupling", "program": "The DFT code and BoltzTraP2 26.3.1", "known_error": "In our only tests with gaps over 1 eV in r²SCAN, on three oxides and TiCoSb, whose gaps reach 2.2 eV, it fell short of all 14 measured coefficients, typically by a third. Our checks add no k-points between the lines that a note describes, so a value can occasionally be off by several times what they show, above all where many bands cross near an edge, as in a supercell."}, "notes": ["Each mass is that of one parabolic band with as many holes and the same conductivity or Seebeck coefficient.", "The values without an axis are for grains of all orientations side by side.", "While one sign of carrier conducts, the coefficient depends on how the relaxation time changes with energy, and not on its length. The second set of values has scattering in proportion to the density of states, which in doped crystals missed measurements by more, nearly always falling short, and sometimes had the wrong sign.", "Doping only moves the Fermi level in the static crystal's bands, which is crude at 10²¹ per cm³. Phonon drag and polarons are left out, and whether the crystal can be so doped or so heated isn't calculated.", "The remaining notes are on the crystal's structure and ground state.", "r²SCAN puts Cu's and Ag's filled d levels too high, so such a compound's gap is typically 0.6 to 1.1 eV too narrow, and can close."], "caution": "Some of these results are doubtful; see the notes after them.", "structure": {"cell": {"a": 3.954, "c": 16.907}, "sites": [["Cu", "2a", 0, 0, 0], ["Al", "4e", 0, 0, 0.3344], ["As", "2c", 0, 0.5, 0.25], ["Se", "4f", 0, 0.5, 0.5819]], "relaxed_in": "r²SCAN", "starting_structure": "a calculated one, made by putting other elements into a structure from the Materials Project or the Crystallography Open Database and relaxing it with the learned potential PET-OMat"}, "values": {"net_doping_per_cm3": [1e+18, 1e+19, 1e+20, 1e+21], "seebeck_coefficient_microvolt_per_K": {"300 K": [568, 373, 195, 82], "600 K": [698, 500, 308, 147], "900 K": [723, 565, 370, 187]}, "seebeck_coefficient_with_scattering_by_density_of_states_microvolt_per_K": {"300 K": [452, 262, 110, 7], "600 K": [589, 392, 205, 70], "900 K": [126, 466, 281, 124]}, "seebeck_coefficient_by_axis_microvolt_per_K": {"a": {"300 K": [573, 378, 201, 90], "600 K": [707, 510, 317, 156], "900 K": [730, 574, 378, 194]}, "c": {"300 K": [552, 356, 177, 47], "600 K": [657, 459, 265, 96], "900 K": [682, 519, 323, 143]}}, "conductivity_over_relaxation_time_1e18_per_ohm_m_s": {"300 K": [0.03, 0.3, 2.8, 21], "600 K": [0.023, 0.23, 2.2, 18], "900 K": [0.019, 0.19, 1.8, 16]}, "conductivity_over_relaxation_time_by_axis_1e18_per_ohm_m_s": {"a": {"300 K": [0.034, 0.34, 3.3, 26], "600 K": [0.028, 0.28, 2.7, 23], "900 K": [0.024, 0.23, 2.3, 21]}, "c": {"300 K": [0.021, 0.21, 1.9, 11], "600 K": [0.013, 0.13, 1.2, 7.9], "900 K": [0.0088, 0.086, 0.83, 6.2]}}, "undoped_seebeck_coefficient_microvolt_per_K": {"600 K": -590, "900 K": -411}, "undoped_seebeck_coefficient_with_scattering_by_density_of_states_microvolt_per_K": {"600 K": -926, "900 K": -608}, "undoped_seebeck_coefficient_by_axis_microvolt_per_K": {"a": {"600 K": -602, "900 K": -421}, "c": {"600 K": -532, "900 K": -351}}, "undoped_conductivity_over_relaxation_time_1e18_per_ohm_m_s": {"600 K": 0.0001, "900 K": 0.0075}, "undoped_conductivity_over_relaxation_time_by_axis_1e18_per_ohm_m_s": {"a": {"600 K": 0.00012, "900 K": 0.0096}, "c": {"600 K": 5.3e-05, "900 K": 0.0032}}, "undoped_carriers_of_each_sign_per_cm3": {"600 K": 820000000000000.0, "900 K": 7.4e+16}, "fermi_level_below_the_valence_band_top_eV": {"300 K": [-0.09, -0.03, 0.04, 0.16], "600 K": [-0.27, -0.15, -0.02, 0.13], "900 K": [-0.47, -0.3, -0.11, 0.09]}, "conductivity_mass_in_electron_masses": {"300 K": [0.94, 0.95, 0.99, 1.4], "600 K": [1.2, 1.2, 1.3, 1.6], "900 K": [1.5, 1.5, 1.5, 1.7]}, "seebeck_mass_in_electron_masses": {"300 K": [1.8, 1.8, 2.0, 2.9], "600 K": [2.4, 2.4, 2.5, 3.0], "900 K": [2.7, 2.7, 2.7, 2.9]}, "highest_power_factor_over_relaxation_time_1e10_W_per_m_K2_s": {"300 K": 14, "600 K": 39, "900 K": 57}, "doping_at_that_power_factor_per_cm3": {"300 K": 1e+21, "600 K": 1e+21, "900 K": 1e+21}, "seebeck_coefficient_at_that_power_factor_microvolt_per_K": {"300 K": 82, "600 K": 147, "900 K": 187}, "with_a_coefficient_of_at_least_100_microvolt_per_K": {"highest_power_factor_over_relaxation_time_1e10_W_per_m_K2_s": {"300 K": 13}, "doping_at_that_power_factor_per_cm3": {"300 K": 6e+20}, "seebeck_coefficient_at_that_power_factor_microvolt_per_K": {"300 K": 101}}, "gap_of_these_bands_eV": 1.12}, "ground_state": {"method": "r²SCAN", "program": "dft", "energy_above_hull_meV_per_atom": 13, "magnetic_order": "none"}, "notes_on_the_results": {"notes": ["The undoped crystal's own electrons and holes change the coefficient by 10 μV/K or more up to 10¹⁸ per cm³ at 900 K, and the second set's often at heavier doping and lower temperature too. Those values hang on the gap, and on giving electrons and holes the same relaxation time. r²SCAN usually makes a gap too narrow. HSE06 gives these bands a gap of 1.77 eV.", "The bands have a gap of 1.12 eV, against a gap of 1.15 eV without spin–orbit coupling.", "Within 0.3 eV of their top, the valence bands have maxima at Γ (one valley) and at Γ (one valley, 0.04 eV lower).", "The sums count the calculated bands' states within 1.2 eV of the band edges, with BoltzTraP2's limit on the Fermi function's argument (fd._FD_XMAX) set to 60. For the second set, our script finds the mean squared velocity at each energy in bins of 0.005 meV, on up to eight randomly shifted k-meshes.", "BoltzTraP2 interpolated the bands from 482 k-points that symmetry leaves distinct, and misses further points near the edges by about 1 meV. The crystal's lattice planes lie up to 8.5 Å apart, so each k-point near a band edge was put on a line of 16 across the zone, at right angles to those planes. As a check, the sums were repeated with lines of half as many, and with a Fourier series that is smoother from one line to the next, each time with other random shifts. That changes the given tables of Seebeck coefficients and conductivities by 1% or less, with a coefficient's size taken as at least 86 μV/K and at most 500.", "The undoped values hang on the gap, and the coefficient above all on the assumption that electrons and holes have the same relaxation time. At 600 and 900 K they hold only for a perfect crystal, since a real one's defects can outnumber so few carriers. At 300 K so few carriers cross the gap that they aren't given.", "The highest power factor is sought among the dopings of 10¹⁷ to 10²¹ per cm³ that give the coefficient the carriers' own sign, and leave the Fermi level within 0.5 eV of the gap. At 300, 600 and 900 K it is still rising at one of those limits. At 300 K its coefficient is under 100 μV/K in size, so the carriers' own conduction of heat would leave a poor thermoelectric."]}, "run_times": {"this_property": ["r²SCAN+SOC single point with band energies, 3 runs (6 atoms, 64 k-points): from 10 s (bands at 48 k-points) to 23 s (bands at 116 k-points) on 16 vCPUs (AMD EPYC), summing to 45 s.", "r²SCAN+SOC single point with band energies, 2 runs (6 atoms, 64 k-points): 49 s (bands at 152 k-points) and 51 s (bands at 153 k-points) on 4 vCPUs.", "BoltzTraP2, band interpolation and Boltzmann transport, 3 runs (6 atoms, 10 bands): from 29 s to 37 s (both of those: 482 irreducible k-points) on 4 vCPUs (AMD EPYC), summing to 97 s.", "BoltzTraP2, band interpolation and search for valleys (6 atoms, 10 bands, 183 irreducible k-points): 4 s on 4 vCPUs (AMD EPYC).", "Together these used 25 vCPU-minutes."]}}